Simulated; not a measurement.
{"formula": "Ba3In3Al", "space_group": "C2/m", "property": "plasma frequency and Fermi velocity", "method": {"name": "r²SCAN", "program": "The DFT code and BoltzTraP2 26.3.1", "known_error": "In our tests on 28 metals, its plasma frequencies missed the measured ones by 13% in the median and were mostly too high, most of all in the magnets Fe and FeSn, at 1.7 and 2.6 times the measured."}, "notes": ["BoltzTraP2 interpolated the bands from 314 irreducible k-points. The sums over the Fermi surface are at 300 K, without spin–orbit coupling. The plasma frequency is Drude's, unscreened. All electrons are taken to have one mean free path λ, which isn't calculated. Correlations that make electrons heavier are left out."], "structure": {"cell": {"a": 13.325, "b": 4.742, "c": 17.292, "beta": 109.36}, "sites": [["Ba", "4i", 0.0178, 0, 0.3936], ["Ba", "4i", 0.11, 0, 0.9203], ["Ba", "4i", 0.2437, 0, 0.2365], ["In", "4i", 0.3221, 0, 0.4598], ["In", "4i", 0.3988, 0, 0.9217], ["In", "4i", 0.4633, 0, 0.7628], ["Al", "4i", 0.2834, 0, 0.6141]], "relaxed_in": "r²SCAN", "starting_structure": "a calculated one from the Alexandria database"}, "values": {"plasma_frequency_eV": 2.38, "rms_fermi_velocity_1e5_m_per_s": 3.98, "resistivity_times_mean_free_path_1e-16_ohm_m2": 36.1, "lowest_plasma_frequency_eV": 1.09, "highest_plasma_frequency_eV": 3.62, "resistivity_times_mean_free_path_along_best_axis_1e-16_ohm_m2": 16.0, "resistivity_times_mean_free_path_along_worst_axis_1e-16_ohm_m2": 144}, "ground_state": {"method": "r²SCAN", "program": "dft", "energy_above_hull_meV_per_atom": 28, "magnetic_order": "none"}, "notes_on_the_results": {"notes": ["The plasma frequency is 3.62 eV along b, 1.62 at 2° from a and 1.09 at 2° from the normal to the ab plane, with a root mean square of 2.38. On their own k-mesh, these sums have 0.50 states per eV and atom at the Fermi level.", "The resistivity times λ is 16.0 × 10⁻¹⁶ Ω m² along b, 74.2 along a and 144 normal to the ab plane, with a harmonic mean of 36.1."]}, "run_times": {"this_property": ["r²SCAN single point with band energies, 5 runs (14 atoms, 108 k-points): from 14 s (bands at 43 k-points) to 43 s (bands at 320 k-points) on 16 vCPUs (AMD EPYC), summing to 2.5 min.", "BoltzTraP2, band interpolation and Boltzmann transport, 3 runs (14 atoms, 8 bands): from 2 s (124 irreducible k-points) to 3 s (43 irreducible k-points) on 4 vCPUs (AMD EPYC), summing to 7 s.", "Together these used 41 vCPU-minutes."]}}